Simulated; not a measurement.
{"formula": "Zr2MoGa", "space_group": "P4/mmm", "property": "plasma frequency and Fermi velocity", "method": {"name": "r²SCAN", "program": "The DFT code and BoltzTraP2 26.3.1", "known_error": "In our tests on 28 metals, its plasma frequencies missed the measured ones by 13% in the median and were mostly too high, most of all in the magnets Fe and FeSn, at 1.7 and 2.6 times the measured."}, "notes": ["BoltzTraP2 interpolated the bands from 252 irreducible k-points. The sums over the Fermi surface are at 300 K, without spin–orbit coupling. The plasma frequency is Drude's, unscreened. All electrons are taken to have one mean free path λ, which isn't calculated. Correlations that make electrons heavier are left out."], "values": {"plasma_frequency_eV": 4.06, "rms_fermi_velocity_1e5_m_per_s": 4.55, "resistivity_times_mean_free_path_1e-16_ohm_m2": 14.3, "lowest_plasma_frequency_eV": 3.15, "highest_plasma_frequency_eV": 4.44, "resistivity_times_mean_free_path_along_best_axis_1e-16_ohm_m2": 11.9, "resistivity_times_mean_free_path_along_worst_axis_1e-16_ohm_m2": 23.6}, "structure": {"cell": {"a": 3.44, "c": 6.343}, "sites": [["Zr", "2g", 0, 0, 0.2426], ["Mo", "1c", 0.5, 0.5, 0], ["Ga", "1d", 0.5, 0.5, 0.5]], "relaxed_in": "r²SCAN", "starting_structure": "a calculated one from the Alexandria database"}, "ground_state": {"method": "r²SCAN", "program": "dft", "energy_above_hull_meV_per_atom": 68, "magnetic_order": "none"}, "notes_on_the_results": {"notes": ["The plasma frequency is 4.44 eV in the ab plane and 3.15 along c, with a root mean square of 4.06. On their own k-mesh, these sums have 0.57 states per eV and atom at the Fermi level.", "The resistivity times λ is 11.9 × 10⁻¹⁶ Ω m² in the ab plane and 23.6 along c, with a harmonic mean of 14.3."]}, "run_times": {"this_property": ["r²SCAN single point with band energies, 3 runs (4 atoms, 576 k-points): from 7 s (bands at 105 k-points) to 18 s (bands at 320 k-points) on 4 vCPUs (AMD EPYC), summing to 35 s.", "BoltzTraP2, band interpolation and Boltzmann transport, 2 runs (4 atoms, 5 bands): 6 s (105 irreducible k-points) and 6 s (252 irreducible k-points) on 4 vCPUs (AMD EPYC).", "Together these used 3.1 vCPU-minutes."]}}